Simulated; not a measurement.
{"material": "amorphous Zr₀.₇Ta₀.₃O₂.₁₅ on 4H-SiC", "family": "amorphous insulators on GaN and silicon carbide", "design": {"channel": "4H-SiC", "host": "Zr", "guest": "Ta", "share": 0.3, "nitrogen": 0}, "what": "one periodic stack of amorphous Zr₀.₇Ta₀.₃O₂.₁₅ and 4H-SiC(0001), with two interfaces", "formula": "Ta8Zr19C120H24O70Si120", "method": "Quenched from the melt with the learned potential PET-MAD, and partly relaxed in r²SCAN with the channel's inner planes held. The barriers use this stack's line-up, HSE06 edges for the channel, and dielectric-dependent PBE0 edges for the vibrating glass. The channel is two mirrored halves, whose backs are capped with hydrogen and face each other across a gap.", "check_against_measurements": {"summary": "Barriers for holes were compared with 18 photoemission values from three groups, mostly of simple oxides on GaN. A change of insulator within one group's values was 0.63 eV off, against 1.03 eV for predicting no change, but among the metal oxides alone it was hardly better than predicting no change. Barriers for electrons failed the same check (1.6 eV off, no better than no change), and oxynitrides, the interface's own dipole and the other properties are unchecked.", "properties": {"barrier for holes": {"bar": "missed, with an error in a change of 0.63 eV, where 0.5 was allowed and predicting no change gives 1.03", "least_change_taken_as_resolved": "0.65 eV"}}, "failed": {"barrier for electrons": "an error in a change of 1.63 eV, against a bar of 0.50 and 1.60 for predicting no change"}}, "known_limit": "Against 12 measured cases on GaN and SiC, ten of this method's conduction edges were within about 0.8 eV, as often high as low. MgO's was about 3 eV too low, and that of an oxide of Al and Ti 1.5 eV too high. So a change in the barrier for electrons between insulators was no better than predicting none.", "caveats": ["By our own rule, a cell is partly crystallised if its cations' strongest Bragg peak is over half a perfect crystal's. Glassy ones have 0.15 to 0.4 of it, and some lie between.", "The hybrid's gaps of these glasses can miss those of real films by about 2 eV either way. Silica's is 9.9 eV against a measured 8.9 (Afanas'ev and Stesmans, 2000), and MgO's barriers on GaN are 2.3 eV for holes and 0.1 for electrons, against a measured 1.2 and 2.8 (Supardan and colleagues, 2019)."], "quench_ps": 13.8, "partly_crystallised": false, "strongest_bragg_peak_of_the_cations": 0.498, "barriers_ev": {"electrons": 0.503, "holes": 1.977}, "r2scan_gap_at_one_k_point_ev": 2.583, "largest_force_left_ev_angstrom": 0.066, "structure_from_learned_potential": {"lattice_angstrom": [[9.228, 5.328, 0.0], [-9.228, 5.328, 0.0], [0.0, 0.0, 44.227]], "sites_fractional": [["Si", 0.0014, 0.5046, 0.6191], ["Si", 0.1618, 0.8344, 0.6179], ["Si", 0.9981, 0.0041, 0.6206], ["Si", 0.1646, 0.3335, 0.6208], ["Si", 0.3312, 0.6715, 0.6177], ["Si", 0.3293, 0.1634, 0.6196], ["Si", 0.4953, 0.5027, 0.6192], ["Si", 0.6605, 0.8363, 0.6212], ["Si", 0.5003, 0.0043, 0.6206], ["Si", 0.6696, 0.3387, 0.6206], ["Si", 0.8282, 0.6674, 0.6206], ["Si", 0.8347, 0.1748, 0.6207], ["C", 0.1647, 0.6687, 0.6041], ["C", 0.3325, 0.0004, 0.6052], ["C", 0.1661, 0.1683, 0.6054], ["C", 0.3301, 0.5017, 0.6056], ["C", 0.4987, 0.8374, 0.6051], ["C", 0.499, 0.335, 0.607], ["C", 0.6635, 0.67, 0.6061], ["C", 0.8295, 0.0034, 0.607], ["C", 0.6674, 0.1718, 0.6062], ["C", 0.8337, 0.504, 0.6057], ["C", 0.9939, 0.8346, 0.6059], ["C", 0.0001, 0.3367, 0.6057], ["Si", 0.1662, 0.6667, 0.5621], ["Si", 0.3335, 0.0001, 0.5627], ["Si", 0.1665, 0.1668, 0.5629], ["Si", 0.3326, 0.4999, 0.5627], ["Si", 0.5002, 0.8344, 0.5627], ["Si", 0.4999, 0.3334, 0.5632], ["Si", 0.6663, 0.6678, 0.5631], ["Si", 0.8323, 0.0006, 0.5635], ["Si", 0.667, 0.1677, 0.5632], ["Si", 0.8334, 0.5007, 0.5629], ["Si", 0.9983, 0.8334, 0.563], ["Si", 0.9998, 0.3335, 0.5629], ["C", 0.1667, 0.5, 0.5486], ["C", 0.3333, 0.8333, 0.5486], ["C", 0.1667, 1.0, 0.5486], ["C", 0.3333, 0.3333, 0.5486], ["C", 0.5, 0.6667, 0.5486], ["C", 0.5, 0.1667, 0.5486], ["C", 0.6667, 0.5, 0.5486], ["C", 0.8333, 0.8333, 0.5486], ["C", 0.6667, 1.0, 0.5486], ["C", 0.8333, 0.3333, 0.5486], ["C", 0.0, 0.6667, 0.5486], ["C", 0.0, 0.1667, 0.5486], ["Si", 0.1667, 0.5, 0.5058], ["Si", 0.3333, 0.8333, 0.5058], ["Si", 0.1667, 1.0, 0.5058], ["Si", 0.3333, 0.3333, 0.5058], ["Si", 0.5, 0.6667, 0.5058], ["Si", 0.5, 0.1667, 0.5058], ["Si", 0.6667, 0.5, 0.5058], ["Si", 0.8333, 0.8333, 0.5058], ["Si", 0.6667, 1.0, 0.5058], ["Si", 0.8333, 0.3333, 0.5058], ["Si", 0.0, 0.6667, 0.5058], ["Si", 0.0, 0.1667, 0.5058], ["C", 0.1667, 0.6667, 0.4915], ["C", 0.3333, 0.0, 0.4915], ["C", 0.1667, 0.1667, 0.4915], ["C", 0.3333, 0.5, 0.4915], ["C", 0.5, 0.8333, 0.4915], ["C", 0.5, 0.3333, 0.4915], ["C", 0.6667, 0.6667, 0.4915], ["C", 0.8333, 0.0, 0.4915], ["C", 0.6667, 0.1667, 0.4915], ["C", 0.8333, 0.5, 0.4915], ["C", 0.0, 0.8333, 0.4915], ["C", 0.0, 0.3333, 0.4915], ["Si", 0.1667, 0.6667, 0.4488], ["Si", 0.3333, 0.0, 0.4488], ["Si", 0.1667, 0.1667, 0.4488], ["Si", 0.3333, 0.5, 0.4488], ["Si", 0.5, 0.8333, 0.4488], ["Si", 0.5, 0.3333, 0.4488], ["Si", 0.6667, 0.6667, 0.4488], ["Si", 0.8333, 0.0, 0.4488], ["Si", 0.6667, 0.1667, 0.4488], ["Si", 0.8333, 0.5, 0.4488], ["Si", 0.0, 0.8333, 0.4488], ["Si", 0.0, 0.3333, 0.4488], ["C", 1.0, 0.5, 0.4347], ["C", 0.1667, 0.8333, 0.4347], ["C", 0.0, 0.0, 0.4347], ["C", 0.1667, 0.3333, 0.4347], ["C", 0.3333, 0.6667, 0.4347], ["C", 0.3333, 0.1667, 0.4347], ["C", 0.5, 0.5, 0.4347], ["C", 0.6667, 0.8333, 0.4347], ["C", 0.5, 1.0, 0.4347], ["C", 0.6667, 0.3333, 0.4347], ["C", 0.8333, 0.6667, 0.4347], ["C", 0.8333, 0.1667, 0.4347], ["Si", 1.0, 0.5, 0.3919], ["Si", 0.1667, 0.8333, 0.3919], ["Si", 0.0, 0.0, 0.3919], ["Si", 0.1667, 0.3333, 0.3919], ["Si", 0.3333, 0.6667, 0.3919], ["Si", 0.3333, 0.1667, 0.3919], ["Si", 0.5, 0.5, 0.3919], ["Si", 0.6667, 0.8333, 0.3919], ["Si", 0.5, 1.0, 0.3919], ["Si", 0.6667, 0.3333, 0.3919], ["Si", 0.8333, 0.6667, 0.3919], ["Si", 0.8333, 0.1667, 0.3919], ["C", 0.1667, 0.6667, 0.3776], ["C", 0.3333, 0.0, 0.3776], ["C", 0.1667, 0.1667, 0.3776], ["C", 0.3333, 0.5, 0.3776], ["C", 0.5, 0.8333, 0.3776], ["C", 0.5, 0.3333, 0.3776], ["C", 0.6667, 0.6667, 0.3776], ["C", 0.8333, 0.0, 0.3776], ["C", 0.6667, 0.1667, 0.3776], ["C", 0.8333, 0.5, 0.3776], ["C", 0.0, 0.8333, 0.3776], ["C", 0.0, 0.3333, 0.3776], ["H", 0.1667, 0.6667, 0.3535], ["H", 0.3333, 0.0, 0.3535], ["H", 0.1667, 0.1667, 0.3535], ["H", 0.3333, 0.5, 0.3535], ["H", 0.5, 0.8333, 0.3535], ["H", 0.5, 0.3333, 0.3535], ["H", 0.6667, 0.6667, 0.3535], ["H", 0.8333, 0.0, 0.3535], ["H", 0.6667, 0.1667, 0.3535], ["H", 0.8333, 0.5, 0.3535], ["H", 0.0, 0.8333, 0.3535], ["H", 0.0, 0.3333, 0.3535], ["Si", 0.0041, 0.5047, 0.9993], ["Si", 0.1697, 0.835, 0.9989], ["Si", 0.0042, 0.008, 0.9986], ["Si", 0.1688, 0.3344, 0.9991], ["Si", 0.334, 0.6688, 0.0009], ["Si", 0.3334, 0.1692, 0.0005], ["Si", 0.5022, 0.5059, 1.0], ["Si", 0.6706, 0.8401, 0.0003], ["Si", 0.5043, 0.0019, 0.0009], ["Si", 0.665, 0.3344, 0.9997], ["Si", 0.8322, 0.6667, 0.9977], ["Si", 0.8346, 0.1713, 0.0021], ["C", 0.1685, 0.6695, 0.0147], ["C", 0.3356, 0.0021, 0.0139], ["C", 0.1684, 0.1697, 0.0145], ["C", 0.3339, 0.5016, 0.0139], ["C", 0.502, 0.8348, 0.0146], ["C", 0.5006, 0.3377, 0.0141], ["C", 0.6694, 0.6717, 0.0137], ["C", 0.8363, 0.0037, 0.0143], ["C", 0.6672, 0.1704, 0.0151], ["C", 0.8341, 0.5013, 0.013], ["C", 0.0006, 0.836, 0.0117], ["C", 0.0036, 0.3375, 0.0137], ["Si", 0.1668, 0.6672, 0.057], ["Si", 0.3335, 0.0, 0.0567], ["Si", 0.1668, 0.1671, 0.0569], ["Si", 0.3332, 0.4998, 0.0568], ["Si", 0.5002, 0.8335, 0.0572], ["Si", 0.5001, 0.3342, 0.0568], ["Si", 0.6674, 0.6676, 0.0566], ["Si", 0.834, 0.0002, 0.057], ["Si", 0.6665, 0.1676, 0.0573], ["Si", 0.8335, 0.5003, 0.0563], ["Si", 0.9999, 0.8337, 0.0558], ["Si", 0.0011, 0.3344, 0.0567], ["C", 0.1667, 0.5, 0.071], ["C", 0.3333, 0.8333, 0.071], ["C", 0.1667, 1.0, 0.071], ["C", 0.3333, 0.3333, 0.071], ["C", 0.5, 0.6667, 0.071], ["C", 0.5, 0.1667, 0.071], ["C", 0.6667, 0.5, 0.071], ["C", 0.8333, 0.8333, 0.071], ["C", 0.6667, 1.0, 0.071], ["C", 0.8333, 0.3333, 0.071], ["C", 0.0, 0.6667, 0.071], ["C", 0.0, 0.1667, 0.071], ["Si", 0.1667, 0.5, 0.1139], ["Si", 0.3333, 0.8333, 0.1139], ["Si", 0.1667, 1.0, 0.1139], ["Si", 0.3333, 0.3333, 0.1139], ["Si", 0.5, 0.6667, 0.1139], ["Si", 0.5, 0.1667, 0.1139], ["Si", 0.6667, 0.5, 0.1139], ["Si", 0.8333, 0.8333, 0.1139], ["Si", 0.6667, 1.0, 0.1139], ["Si", 0.8333, 0.3333, 0.1139], ["Si", 0.0, 0.6667, 0.1139], ["Si", 0.0, 0.1667, 0.1139], ["C", 0.1667, 0.6667, 0.1281], ["C", 0.3333, 0.0, 0.1281], ["C", 0.1667, 0.1667, 0.1281], ["C", 0.3333, 0.5, 0.1281], ["C", 0.5, 0.8333, 0.1281], ["C", 0.5, 0.3333, 0.1281], ["C", 0.6667, 0.6667, 0.1281], ["C", 0.8333, 0.0, 0.1281], ["C", 0.6667, 0.1667, 0.1281], ["C", 0.8333, 0.5, 0.1281], ["C", 0.0, 0.8333, 0.1281], ["C", 0.0, 0.3333, 0.1281], ["Si", 0.1667, 0.6667, 0.1708], ["Si", 0.3333, 0.0, 0.1708], ["Si", 0.1667, 0.1667, 0.1708], ["Si", 0.3333, 0.5, 0.1708], ["Si", 0.5, 0.8333, 0.1708], ["Si", 0.5, 0.3333, 0.1708], ["Si", 0.6667, 0.6667, 0.1708], ["Si", 0.8333, 0.0, 0.1708], ["Si", 0.6667, 0.1667, 0.1708], ["Si", 0.8333, 0.5, 0.1708], ["Si", 0.0, 0.8333, 0.1708], ["Si", 0.0, 0.3333, 0.1708], ["C", 1.0, 0.5, 0.1849], ["C", 0.1667, 0.8333, 0.1849], ["C", 0.0, 0.0, 0.1849], ["C", 0.1667, 0.3333, 0.1849], ["C", 0.3333, 0.6667, 0.1849], ["C", 0.3333, 0.1667, 0.1849], ["C", 0.5, 0.5, 0.1849], ["C", 0.6667, 0.8333, 0.1849], ["C", 0.5, 1.0, 0.1849], ["C", 0.6667, 0.3333, 0.1849], ["C", 0.8333, 0.6667, 0.1849], ["C", 0.8333, 0.1667, 0.1849], ["Si", 1.0, 0.5, 0.2277], ["Si", 0.1667, 0.8333, 0.2277], ["Si", 0.0, 0.0, 0.2277], ["Si", 0.1667, 0.3333, 0.2277], ["Si", 0.3333, 0.6667, 0.2277], ["Si", 0.3333, 0.1667, 0.2277], ["Si", 0.5, 0.5, 0.2277], ["Si", 0.6667, 0.8333, 0.2277], ["Si", 0.5, 1.0, 0.2277], ["Si", 0.6667, 0.3333, 0.2277], ["Si", 0.8333, 0.6667, 0.2277], ["Si", 0.8333, 0.1667, 0.2277], ["C", 0.1667, 0.6667, 0.242], ["C", 0.3333, 0.0, 0.242], ["C", 0.1667, 0.1667, 0.242], ["C", 0.3333, 0.5, 0.242], ["C", 0.5, 0.8333, 0.242], ["C", 0.5, 0.3333, 0.242], ["C", 0.6667, 0.6667, 0.242], ["C", 0.8333, 0.0, 0.242], ["C", 0.6667, 0.1667, 0.242], ["C", 0.8333, 0.5, 0.242], ["C", 0.0, 0.8333, 0.242], ["C", 0.0, 0.3333, 0.242], ["H", 0.1667, 0.6667, 0.2662], ["H", 0.3333, 0.0, 0.2662], ["H", 0.1667, 0.1667, 0.2662], ["H", 0.3333, 0.5, 0.2662], ["H", 0.5, 0.8333, 0.2662], ["H", 0.5, 0.3333, 0.2662], ["H", 0.6667, 0.6667, 0.2662], ["H", 0.8333, 0.0, 0.2662], ["H", 0.6667, 0.1667, 0.2662], ["H", 0.8333, 0.5, 0.2662], ["H", 0.0, 0.8333, 0.2662], ["H", 0.0, 0.3333, 0.2662], ["Zr", 0.8705, 0.3802, 0.6927], ["O", 0.0852, 0.4954, 0.9009], ["O", 0.5038, 0.4145, 0.7583], ["Zr", 0.4242, 0.3481, 0.8725], ["O", 0.0365, 0.9324, 0.7935], ["O", 0.6686, 0.8528, 0.9624], ["O", 0.4321, 0.7277, 0.8524], ["O", 0.7649, 0.8515, 0.8234], ["Ta", 0.5853, 0.3136, 0.743], ["Zr", 0.5067, 0.6831, 0.9336], ["O", 0.0004, 0.0175, 0.6567], ["O", 0.179, 0.8247, 0.9623], ["O", 0.1759, 0.1222, 0.7113], ["O", 0.1994, 0.4364, 0.7801], ["Zr", 0.4824, 0.9109, 0.8782], ["O", 0.8095, 0.6438, 0.961], ["Zr", 0.9534, 0.5317, 0.8737], ["O", 0.7448, 0.4633, 0.7165], ["O", 0.8238, 0.1662, 0.9655], ["O", 0.8405, 0.0304, 0.7057], ["Zr", 0.4721, 0.6756, 0.6888], ["O", 0.2837, 0.9071, 0.7052], ["O", 0.1259, 0.5333, 0.8431], ["O", 0.3032, 0.9003, 0.8542], ["Ta", 0.3271, 0.1053, 0.6981], ["O", 0.521, 0.8589, 0.7143], ["O", 0.7976, 0.6444, 0.6579], ["O", 0.5115, 0.5241, 0.9627], ["Zr", 0.6672, 0.4897, 0.9318], ["Ta", 0.6461, 0.5037, 0.6836], ["O", 0.3279, 0.6772, 0.655], ["O", 0.8917, 0.63, 0.841], ["O", 0.009, 0.5134, 0.6566], ["Zr", 0.1198, 0.5206, 0.7463], ["O", 0.0792, 0.7383, 0.8965], ["O", 0.306, 0.2279, 0.7972], ["O", 0.9591, 0.4516, 0.7777], ["O", 0.0178, 0.5824, 0.7129], ["Zr", 0.571, 0.8433, 0.8162], ["O", 0.8419, 0.1934, 0.6588], ["O", 0.5307, 0.9402, 0.7819], ["O", 0.7892, 0.6218, 0.791], ["O", 0.6866, 0.3597, 0.658], ["O", 0.1644, 0.0566, 0.9112], ["O", 0.6273, 0.8673, 0.9078], ["Zr", 0.0301, 0.1657, 0.6888], ["Zr", 0.4621, 0.1269, 0.9365], ["O", 0.3228, 0.1404, 0.6566], ["O", 0.5214, 0.0081, 0.9639], ["Ta", 0.8938, 0.7895, 0.817], ["O", 0.2823, 0.6014, 0.7101], ["O", 0.4948, 0.5114, 0.6569], ["Ta", 0.7397, 0.043, 0.9318], ["O", 0.2485, 0.3453, 0.8994], ["Zr", 0.6718, 0.0297, 0.6887], ["O", 0.1492, 0.8214, 0.6541], ["O", 0.1572, 0.3238, 0.6572], ["O", 0.3484, 0.6915, 0.9077], ["O", 0.6434, 0.3249, 0.9622], ["O", 0.0222, 0.5193, 0.9626], ["O", 0.4273, 0.1138, 0.7405], ["O", 0.5046, 0.2942, 0.9087], ["O", 0.022, 0.1989, 0.8224], ["O", 0.3369, 0.4348, 0.8421], ["O", 0.0341, 0.91, 0.8514], ["O", 0.5496, 0.562, 0.9042], ["Zr", 0.1655, 0.6676, 0.9343], ["O", 0.9275, 0.1276, 0.9132], ["O", 0.6884, 0.2009, 0.7124], ["O", 0.6364, 0.833, 0.6586], ["O", 0.6423, 0.118, 0.9113], ["O", 0.4833, 0.3085, 0.7011], ["O", 0.2355, 0.7283, 0.7595], ["Zr", 0.1776, 0.7002, 0.684], ["O", 0.6033, 0.6175, 0.7086], ["O", 0.3325, 0.1659, 0.9636], ["O", 0.3372, 0.6687, 0.9634], ["Ta", 0.1862, 0.9344, 0.8795], ["O", 0.2883, 0.1472, 0.8593], ["O", 0.01, 0.3347, 0.7136], ["Zr", 0.1455, 0.1099, 0.8218], ["Ta", 0.7454, 0.4499, 0.8135], ["O", 0.3505, 0.9604, 0.9087], ["O", 0.7961, 0.4843, 0.9014], ["Zr", 0.2673, 0.5355, 0.8732], ["O", 0.171, 0.3256, 0.9619], ["O", 0.0147, 0.0373, 0.9621], ["O", 0.5161, 0.0151, 0.6571], ["O", 0.5844, 0.4108, 0.8361], ["O", 0.6158, 0.007, 0.8466], ["O", 0.5058, 0.6549, 0.7947], ["Ta", 0.1136, 0.1825, 0.9294], ["Zr", 0.0253, 0.3795, 0.8119], ["O", 0.8448, 0.3713, 0.8369], ["Zr", 0.4076, 0.9022, 0.7472], ["Zr", 0.3873, 0.4463, 0.7934], ["O", 0.6702, 0.3135, 0.7808]]}, "structure_after_r2scan": {"lattice_angstrom": [[9.228, 5.328, 0.0], [-9.228, 5.328, 0.0], [0.0, 0.0, 44.227]], "sites_fractional": [["Si", 0.001, 0.5015, 0.619], ["Si", 0.162, 0.8316, 0.6184], ["Si", 0.9981, 0.0009, 0.6203], ["Si", 0.1642, 0.3304, 0.6209], ["Si", 0.3313, 0.6687, 0.618], ["Si", 0.3289, 0.1605, 0.6195], ["Si", 0.4952, 0.499, 0.619], ["Si", 0.6603, 0.8329, 0.621], ["Si", 0.4998, 0.0018, 0.6208], ["Si", 0.6693, 0.3354, 0.6201], ["Si", 0.828, 0.6641, 0.6205], ["Si", 0.8343, 0.1716, 0.6204], ["C", 0.1649, 0.6665, 0.6044], ["C", 0.3321, 0.9977, 0.6053], ["C", 0.1659, 0.1659, 0.6055], ["C", 0.33, 0.4992, 0.6059], ["C", 0.4983, 0.835, 0.6053], ["C", 0.4984, 0.3319, 0.6069], ["C", 0.6634, 0.6672, 0.6062], ["C", 0.8295, 0.0006, 0.607], ["C", 0.6668, 0.1687, 0.6061], ["C", 0.8337, 0.5016, 0.6055], ["C", 0.9943, 0.832, 0.6062], ["C", 0.0, 0.3342, 0.6057], ["Si", 0.1663, 0.6664, 0.5622], ["Si", 0.3333, 0.9994, 0.5628], ["Si", 0.1665, 0.1665, 0.563], ["Si", 0.3324, 0.4994, 0.5628], ["Si", 0.5, 0.834, 0.5628], ["Si", 0.4996, 0.3328, 0.5632], ["Si", 0.6663, 0.6673, 0.5631], ["Si", 0.8322, 1.0, 0.5635], ["Si", 0.6669, 0.167, 0.5631], ["Si", 0.8336, 0.5004, 0.5628], ["Si", 0.9984, 0.8329, 0.5631], ["Si", 0.9999, 0.3332, 0.5629], ["C", 0.1667, 0.5, 0.5486], ["C", 0.3333, 0.8333, 0.5486], ["C", 0.1667, 1.0, 0.5486], ["C", 0.3333, 0.3333, 0.5486], ["C", 0.5, 0.6667, 0.5486], ["C", 0.5, 0.1667, 0.5486], ["C", 0.6667, 0.5, 0.5486], ["C", 0.8333, 0.8333, 0.5486], ["C", 0.6667, 1.0, 0.5486], ["C", 0.8333, 0.3333, 0.5486], ["C", 0.0, 0.6667, 0.5486], ["C", 0.0, 0.1667, 0.5486], ["Si", 0.1667, 0.5, 0.5058], ["Si", 0.3333, 0.8333, 0.5058], ["Si", 0.1667, 1.0, 0.5058], ["Si", 0.3333, 0.3333, 0.5058], ["Si", 0.5, 0.6667, 0.5058], ["Si", 0.5, 0.1667, 0.5058], ["Si", 0.6667, 0.5, 0.5058], ["Si", 0.8333, 0.8333, 0.5058], ["Si", 0.6667, 1.0, 0.5058], ["Si", 0.8333, 0.3333, 0.5058], ["Si", 0.0, 0.6667, 0.5058], ["Si", 0.0, 0.1667, 0.5058], ["C", 0.1667, 0.6667, 0.4915], ["C", 0.3333, 0.0, 0.4915], ["C", 0.1667, 0.1667, 0.4915], ["C", 0.3333, 0.5, 0.4915], ["C", 0.5, 0.8333, 0.4915], ["C", 0.5, 0.3333, 0.4915], ["C", 0.6667, 0.6667, 0.4915], ["C", 0.8333, 0.0, 0.4915], ["C", 0.6667, 0.1667, 0.4915], ["C", 0.8333, 0.5, 0.4915], ["C", 0.0, 0.8333, 0.4915], ["C", 0.0, 0.3333, 0.4915], ["Si", 0.1667, 0.6667, 0.4488], ["Si", 0.3333, 0.0, 0.4488], ["Si", 0.1667, 0.1667, 0.4488], ["Si", 0.3333, 0.5, 0.4488], ["Si", 0.5, 0.8333, 0.4488], ["Si", 0.5, 0.3333, 0.4488], ["Si", 0.6667, 0.6667, 0.4488], ["Si", 0.8333, 0.0, 0.4488], ["Si", 0.6667, 0.1667, 0.4488], ["Si", 0.8333, 0.5, 0.4488], ["Si", 0.0, 0.8333, 0.4488], ["Si", 0.0, 0.3333, 0.4488], ["C", 1.0, 0.5, 0.4347], ["C", 0.1667, 0.8333, 0.4347], ["C", 0.0, 0.0, 0.4347], ["C", 0.1667, 0.3333, 0.4347], ["C", 0.3333, 0.6667, 0.4347], ["C", 0.3333, 0.1667, 0.4347], ["C", 0.5, 0.5, 0.4347], ["C", 0.6667, 0.8333, 0.4347], ["C", 0.5, 1.0, 0.4347], ["C", 0.6667, 0.3333, 0.4347], ["C", 0.8333, 0.6667, 0.4347], ["C", 0.8333, 0.1667, 0.4347], ["Si", 1.0, 0.5, 0.3919], ["Si", 0.1667, 0.8333, 0.3919], ["Si", 0.0, 0.0, 0.3919], ["Si", 0.1667, 0.3333, 0.3919], ["Si", 0.3333, 0.6667, 0.3919], ["Si", 0.3333, 0.1667, 0.3919], ["Si", 0.5, 0.5, 0.3919], ["Si", 0.6667, 0.8333, 0.3919], ["Si", 0.5, 1.0, 0.3919], ["Si", 0.6667, 0.3333, 0.3919], ["Si", 0.8333, 0.6667, 0.3919], ["Si", 0.8333, 0.1667, 0.3919], ["C", 0.1667, 0.6667, 0.3776], ["C", 0.3333, 0.0, 0.3776], ["C", 0.1667, 0.1667, 0.3776], ["C", 0.3333, 0.5, 0.3776], ["C", 0.5, 0.8333, 0.3776], ["C", 0.5, 0.3333, 0.3776], ["C", 0.6667, 0.6667, 0.3776], ["C", 0.8333, 0.0, 0.3776], ["C", 0.6667, 0.1667, 0.3776], ["C", 0.8333, 0.5, 0.3776], ["C", 0.0, 0.8333, 0.3776], ["C", 0.0, 0.3333, 0.3776], ["H", 0.1667, 0.6667, 0.3535], ["H", 0.3333, 0.0, 0.3535], ["H", 0.1667, 0.1667, 0.3535], ["H", 0.3333, 0.5, 0.3535], ["H", 0.5, 0.8333, 0.3535], ["H", 0.5, 0.3333, 0.3535], ["H", 0.6667, 0.6667, 0.3535], ["H", 0.8333, 0.0, 0.3535], ["H", 0.6667, 0.1667, 0.3535], ["H", 0.8333, 0.5, 0.3535], ["H", 0.0, 0.8333, 0.3535], ["H", 0.0, 0.3333, 0.3535], ["Si", 0.0062, 0.503, 0.9985], ["Si", 0.1714, 0.8322, 0.9984], ["Si", 0.003, 0.0018, 0.9986], ["Si", 0.1683, 0.3306, 0.9991], ["Si", 0.3375, 0.6664, 0.0009], ["Si", 0.3312, 0.1677, 0.0011], ["Si", 0.5027, 0.5006, 0.0002], ["Si", 0.6707, 0.8371, 0.0009], ["Si", 0.502, 0.9999, 0.0014], ["Si", 0.6639, 0.3283, 0.9999], ["Si", 0.8312, 0.6618, 0.9973], ["Si", 0.8335, 0.1655, 0.0008], ["C", 0.1706, 0.6673, 0.0143], ["C", 0.3338, 0.0009, 0.0141], ["C", 0.1662, 0.166, 0.0148], ["C", 0.3343, 0.4979, 0.0137], ["C", 0.5026, 0.8334, 0.0147], ["C", 0.5004, 0.3335, 0.0143], ["C", 0.6692, 0.6682, 0.0136], ["C", 0.8369, 0.0007, 0.0144], ["C", 0.6683, 0.1666, 0.0149], ["C", 0.8345, 0.4975, 0.0124], ["C", 0.0006, 0.8311, 0.0113], ["C", 0.0023, 0.334, 0.0128], ["Si", 0.1672, 0.6668, 0.0567], ["Si", 0.3328, 0.9998, 0.0568], ["Si", 0.1662, 0.1664, 0.057], ["Si", 0.3331, 0.4992, 0.0567], ["Si", 0.5003, 0.8332, 0.0572], ["Si", 0.5, 0.3334, 0.0569], ["Si", 0.6675, 0.6671, 0.0566], ["Si", 0.8341, 0.9999, 0.0569], ["Si", 0.6671, 0.167, 0.0572], ["Si", 0.8337, 0.4995, 0.056], ["Si", 0.9998, 0.8326, 0.0556], ["Si", 0.0005, 0.3337, 0.0563], ["C", 0.1667, 0.5, 0.071], ["C", 0.3333, 0.8333, 0.071], ["C", 0.1667, 1.0, 0.071], ["C", 0.3333, 0.3333, 0.071], ["C", 0.5, 0.6667, 0.071], ["C", 0.5, 0.1667, 0.071], ["C", 0.6667, 0.5, 0.071], ["C", 0.8333, 0.8333, 0.071], ["C", 0.6667, 1.0, 0.071], ["C", 0.8333, 0.3333, 0.071], ["C", 0.0, 0.6667, 0.071], ["C", 0.0, 0.1667, 0.071], ["Si", 0.1667, 0.5, 0.1139], ["Si", 0.3333, 0.8333, 0.1139], ["Si", 0.1667, 1.0, 0.1139], ["Si", 0.3333, 0.3333, 0.1139], ["Si", 0.5, 0.6667, 0.1139], ["Si", 0.5, 0.1667, 0.1139], ["Si", 0.6667, 0.5, 0.1139], ["Si", 0.8333, 0.8333, 0.1139], ["Si", 0.6667, 1.0, 0.1139], ["Si", 0.8333, 0.3333, 0.1139], ["Si", 0.0, 0.6667, 0.1139], ["Si", 0.0, 0.1667, 0.1139], ["C", 0.1667, 0.6667, 0.1281], ["C", 0.3333, 0.0, 0.1281], ["C", 0.1667, 0.1667, 0.1281], ["C", 0.3333, 0.5, 0.1281], ["C", 0.5, 0.8333, 0.1281], ["C", 0.5, 0.3333, 0.1281], ["C", 0.6667, 0.6667, 0.1281], ["C", 0.8333, 0.0, 0.1281], ["C", 0.6667, 0.1667, 0.1281], ["C", 0.8333, 0.5, 0.1281], ["C", 0.0, 0.8333, 0.1281], ["C", 0.0, 0.3333, 0.1281], ["Si", 0.1667, 0.6667, 0.1708], ["Si", 0.3333, 0.0, 0.1708], ["Si", 0.1667, 0.1667, 0.1708], ["Si", 0.3333, 0.5, 0.1708], ["Si", 0.5, 0.8333, 0.1708], ["Si", 0.5, 0.3333, 0.1708], ["Si", 0.6667, 0.6667, 0.1708], ["Si", 0.8333, 0.0, 0.1708], ["Si", 0.6667, 0.1667, 0.1708], ["Si", 0.8333, 0.5, 0.1708], ["Si", 0.0, 0.8333, 0.1708], ["Si", 0.0, 0.3333, 0.1708], ["C", 1.0, 0.5, 0.1849], ["C", 0.1667, 0.8333, 0.1849], ["C", 0.0, 0.0, 0.1849], ["C", 0.1667, 0.3333, 0.1849], ["C", 0.3333, 0.6667, 0.1849], ["C", 0.3333, 0.1667, 0.1849], ["C", 0.5, 0.5, 0.1849], ["C", 0.6667, 0.8333, 0.1849], ["C", 0.5, 1.0, 0.1849], ["C", 0.6667, 0.3333, 0.1849], ["C", 0.8333, 0.6667, 0.1849], ["C", 0.8333, 0.1667, 0.1849], ["Si", 1.0, 0.5, 0.2277], ["Si", 0.1667, 0.8333, 0.2277], ["Si", 0.0, 0.0, 0.2277], ["Si", 0.1667, 0.3333, 0.2277], ["Si", 0.3333, 0.6667, 0.2277], ["Si", 0.3333, 0.1667, 0.2277], ["Si", 0.5, 0.5, 0.2277], ["Si", 0.6667, 0.8333, 0.2277], ["Si", 0.5, 1.0, 0.2277], ["Si", 0.6667, 0.3333, 0.2277], ["Si", 0.8333, 0.6667, 0.2277], ["Si", 0.8333, 0.1667, 0.2277], ["C", 0.1667, 0.6667, 0.242], ["C", 0.3333, 0.0, 0.242], ["C", 0.1667, 0.1667, 0.242], ["C", 0.3333, 0.5, 0.242], ["C", 0.5, 0.8333, 0.242], ["C", 0.5, 0.3333, 0.242], ["C", 0.6667, 0.6667, 0.242], ["C", 0.8333, 0.0, 0.242], ["C", 0.6667, 0.1667, 0.242], ["C", 0.8333, 0.5, 0.242], ["C", 0.0, 0.8333, 0.242], ["C", 0.0, 0.3333, 0.242], ["H", 0.1667, 0.6667, 0.2662], ["H", 0.3333, 0.0, 0.2662], ["H", 0.1667, 0.1667, 0.2662], ["H", 0.3333, 0.5, 0.2662], ["H", 0.5, 0.8333, 0.2662], ["H", 0.5, 0.3333, 0.2662], ["H", 0.6667, 0.6667, 0.2662], ["H", 0.8333, 0.0, 0.2662], ["H", 0.6667, 0.1667, 0.2662], ["H", 0.8333, 0.5, 0.2662], ["H", 0.0, 0.8333, 0.2662], ["H", 0.0, 0.3333, 0.2662], ["Zr", 0.8763, 0.373, 0.6923], ["O", 0.1115, 0.4872, 0.9021], ["O", 0.5107, 0.395, 0.7569], ["Zr", 0.4617, 0.3323, 0.8694], ["O", 0.0594, 0.91, 0.793], ["O", 0.6733, 0.8467, 0.9628], ["O", 0.4581, 0.7051, 0.8533], ["O", 0.7853, 0.822, 0.8237], ["Ta", 0.5951, 0.2957, 0.7416], ["Zr", 0.5252, 0.6699, 0.9342], ["O", 1.0, 0.011, 0.6567], ["O", 0.1911, 0.8267, 0.9617], ["O", 0.1815, 0.1124, 0.7112], ["O", 0.2084, 0.419, 0.7789], ["Zr", 0.5154, 0.8937, 0.8796], ["O", 0.8074, 0.6348, 0.9605], ["Zr", 0.9727, 0.5102, 0.8749], ["O", 0.7495, 0.4553, 0.7155], ["O", 0.8237, 0.151, 0.9639], ["O", 0.8442, 0.0249, 0.7056], ["Zr", 0.472, 0.6652, 0.6887], ["O", 0.2823, 0.8913, 0.7061], ["O", 0.1495, 0.506, 0.8445], ["O", 0.3355, 0.8862, 0.8547], ["Ta", 0.33, 0.0914, 0.6973], ["O", 0.5246, 0.8513, 0.714], ["O", 0.7972, 0.6386, 0.6579], ["O", 0.5132, 0.5095, 0.9628], ["Zr", 0.678, 0.4707, 0.9316], ["Ta", 0.6478, 0.4951, 0.6833], ["O", 0.3281, 0.6721, 0.6555], ["O", 0.9237, 0.6069, 0.8392], ["O", 0.0092, 0.5084, 0.6566], ["Zr", 0.1226, 0.5084, 0.7473], ["O", 0.0973, 0.7229, 0.8954], ["O", 0.3304, 0.2086, 0.7977], ["O", 0.9671, 0.438, 0.7819], ["O", 0.0212, 0.5706, 0.714], ["Zr", 0.5898, 0.8155, 0.8167], ["O", 0.8412, 0.1872, 0.6586], ["O", 0.535, 0.9034, 0.7819], ["O", 0.8124, 0.5997, 0.7903], ["O", 0.6863, 0.3535, 0.6575], ["O", 0.2127, 0.0455, 0.9139], ["O", 0.6632, 0.8428, 0.9072], ["Zr", 0.036, 0.1573, 0.6889], ["Zr", 0.4349, 0.0997, 0.9368], ["O", 0.3205, 0.1343, 0.6564], ["O", 0.5059, 0.0046, 0.9649], ["Ta", 0.918, 0.7654, 0.8166], ["O", 0.2847, 0.5934, 0.7111], ["O", 0.4948, 0.5028, 0.657], ["Ta", 0.778, 0.0251, 0.9303], ["O", 0.2673, 0.3253, 0.9009], ["Zr", 0.6744, 0.0204, 0.6881], ["O", 0.1499, 0.816, 0.6547], ["O", 0.1571, 0.3188, 0.6575], ["O", 0.3739, 0.6792, 0.9077], ["O", 0.6374, 0.3103, 0.9627], ["O", 0.0328, 0.5233, 0.9618], ["O", 0.4353, 0.0971, 0.7396], ["O", 0.5213, 0.2698, 0.9079], ["O", 0.0464, 0.1763, 0.8221], ["O", 0.3606, 0.4125, 0.8424], ["O", 0.0608, 0.8886, 0.851], ["O", 0.559, 0.5378, 0.9037], ["Zr", 0.1875, 0.667, 0.9344], ["O", 0.9672, 0.1183, 0.9122], ["O", 0.6963, 0.1946, 0.7123], ["O", 0.6374, 0.8279, 0.6586], ["O", 0.6659, 0.082, 0.91], ["O", 0.4885, 0.2928, 0.7006], ["O", 0.236, 0.7129, 0.7609], ["Zr", 0.1775, 0.6924, 0.6842], ["O", 0.6005, 0.6051, 0.7088], ["O", 0.3201, 0.1681, 0.9634], ["O", 0.3505, 0.6666, 0.9633], ["Ta", 0.2163, 0.9192, 0.8791], ["O", 0.3109, 0.1279, 0.8591], ["O", 0.0133, 0.3251, 0.714], ["Zr", 0.1675, 0.0853, 0.8216], ["Ta", 0.7799, 0.4275, 0.8111], ["O", 0.369, 0.9277, 0.9094], ["O", 0.8143, 0.4715, 0.9017], ["Zr", 0.2934, 0.5142, 0.875], ["O", 0.1728, 0.3167, 0.9618], ["O", 0.0114, 0.0217, 0.9617], ["O", 0.5144, 0.0111, 0.6576], ["O", 0.6189, 0.385, 0.8358], ["O", 0.6406, 0.982, 0.846], ["O", 0.5261, 0.6258, 0.7956], ["Ta", 0.1507, 0.1754, 0.9315], ["Zr", 0.0443, 0.3557, 0.8138], ["O", 0.8672, 0.3453, 0.838], ["Zr", 0.4118, 0.8858, 0.7485], ["Zr", 0.3958, 0.4225, 0.7918], ["O", 0.6817, 0.2912, 0.7787]]}, "definitions": "The barrier for holes is the channel's valence edge less the insulator's, and that for electrons is the insulator's conduction edge less the channel's. By our own rule, the glass's valence edge passes over one filled level for every 20 anions, which in oxides usually puts it 0.2 to 0.7 eV under the highest, and with nitrogen can put it further. Its conduction edge passes over up to as many empty levels that are spread over fewer than ten atoms.", "run_times": ["r²SCAN and HSE06 on the channel's crystal (8 atoms): 8 s on 16 vCPUs (Intel Xeon).", "melt, quench and vibrations of the glass with PET-MAD, 6 runs (104 atoms): 2,234 to 3,612 s each on 4 vCPUs (AMD EPYC).", "r²SCAN relaxation of the glass in the DFT code, 6 runs (104 atoms): 154 to 640 s each on 16 vCPUs (AMD EPYC, Intel Xeon).", "levels of the glass in the DFT code, once with HSE06 and twice with dielectric-dependent PBE0, 6 runs (104 atoms): 223 to 588 s each on 16 vCPUs (AMD EPYC, Intel Xeon).", "melt and quench of the insulator on the channel with PET-MAD, 10 runs (265 atoms): 1,071 to 1,588 s each on 16 vCPUs (AMD EPYC, Intel Xeon).", "r²SCAN relaxation of the stack in the DFT code, 10 runs (361 atoms): 168 to 583 s each on 16 vCPUs (Intel Xeon)."]}